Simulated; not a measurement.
{"formula": "Ta2PdGa3", "space_group": "P6_3/mmc", "property": "optical response and colour of a metal", "method": {"name": "r²SCAN", "program": "dft", "known_error": "In our tests on 21 metals, its reflectance near 633 nm missed the measured one by 4 percentage points in the median, but by 19 to 28 in copper, TiN and AuAl₂, and in an earlier test by 38 in VN."}, "notes": ["The spectrum is that of independent particles, without local fields or spin–orbit coupling. The free electrons' damping isn't calculated, but taken as 0.1 eV. The transitions between bands are smeared by 0.1 eV, and their lifetimes, which would smooth peaks and dips, are left out.", "A reflectance is a flat surface's at normal incidence, and the colour is that of its mirror reflection in daylight. They and ε are means over polarisations. The film is free-standing and has that mean ε, and the sunlight is AM1.5G. The sphere is far smaller than the wavelength, and a value for a range is a mean over photon energy.", "The lowest plasmon is taken as the first energy at which ε₁ rises through zero with an ε₂ under 2, or under 5 if that zero is sharp. The strongest peak of energy loss can lie far higher. Over 8 eV ε₁ often grazes zero, so the plasmon can be many eV wide, and another zero could have counted. Its energy hasn't been tested against measurement."], "values": {"unscreened_plasma_energy_of_free_electrons_eV": 3.19, "least_unscreened_plasma_energy_over_polarisations_eV": 2.74, "polarisation_of_plasmon_and_onset": "along c", "lowest_plasmon_eV": 17.84, "interband_onset_eV": null, "reflectance_percent": {"450 nm": 51, "550 nm": 49, "633 nm": 49, "650 nm": 49}, "permittivity_at_633_nm": {"ε1": 6.2, "ε2": 19}, "interband_ε2": {"0.5 eV": 48, "0.75 eV": 46, "1 eV": 36, "1.25 eV": 36, "1.5 eV": 26, "2 eV": 19, "3 eV": 16, "5 eV": 15}, "colour_CIELAB": {"L*": 76, "a*": 0, "b*": -2, "C*": 2}, "sunlight_absorbed_by_an_opaque_piece_percent": 45, "daylight_through_a_10_nm_film_percent": 22, "width_of_hyperbolic_range_eV": 0.0, "absorption_of_a_small_sphere_in_water_um2_per_um3": {"400 to 700 nm": 12, "700 to 1350 nm": 4.7}, "mean_interband_ε2_from_800_to_2500_nm": 39}, "structure": {"cell": {"a": 5.141, "c": 7.993}, "sites": [["Ta", "4f", "1/3", "2/3", 0.0706], ["Pd", "2a", 0, 0, 0], ["Ga", "6h", 0.8274, 0.6548, 0.25]], "relaxed_in": "r²SCAN", "starting_structure": "a calculated one from the Alexandria database"}, "ground_state": {"method": "r²SCAN", "program": "dft", "energy_above_hull_meV_per_atom": 42, "magnetic_order": "none"}, "notes_on_the_results": {"notes": ["The free electrons' plasma energy is 3.19 eV (2.7 across c and 3.9 along c). The plasmon is given for light polarised along c, where the crystal conducts best. That polarisation's ε₁ first rises through zero at 0.47 eV, but with an ε₂ of 80 that is too damped to count as a plasmon. The lowest zero that is sharp, or has little loss, is the plasmon at 17.84 eV.", "Up to 8 eV, the mean ε₂ of the transitions between bands has local peaks of 52 at 0.6 eV and 15 at 5.0 eV. For light polarised along c, the ε₂ of the transitions between bands is already over 1 at 0.3 eV, the lowest energy that is looked at, so no onset is given. A clear window, in which it stays under 1 just above the plasmon, is looked for only where the plasmon lies under 5 eV.", "The absorption of a small sphere of it in water has no strong, clear peak between 0.5 and 5 eV, but rises to 33 μm² per μm³ by 5 eV. The sphere's plasmon needs ε₁ near −3.5 and a small ε₂.", "From 0.65 eV to 1.69 eV, ε₁ is negative for one polarisation and positive for another, and that is the widest of several such stretches. But to count as hyperbolic it has to be larger in size than ε₂ in both, and no such range is 0.05 eV wide. Within that stretch it comes nearest at 1.28 eV, where ε is 12 + 33i across c and −15 + 40i along c."]}, "run_times": {"this_property": ["r²SCAN single point with independent-particle optics (12 atoms, 486 k-points, 170 bands, k·p interpolation between the k-points): 2.6 min on 4 vCPUs (Intel Xeon)."]}}